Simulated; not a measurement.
{"formula": "Re2BrCl8", "space_group": "C2/m", "property": "band gap", "method": {"name": "HSE06, without phonons or spin–orbit coupling", "program": "dft", "known_error": "In our tests HSE06 left no gap in two magnets that are measured to have one of about 1 eV or more."}, "notes": ["The calculation keeps the crystal's symmetry, so it could miss a gap that needs orbitals or charges to order, or atoms to pair.", "Spin–orbit coupling, which is left out, can open a gap in a partly filled 4d or 5d shell.", "An atomic sphere holds only a third to three quarters of a 4d or 5d ion's spin.", "The remaining notes are on the crystal's structure and ground state.", "Without a U, r²SCAN+rVV10 can turn an insulating oxide or halide with moments into a metal.", "The magnetic orders were compared without spin–orbit coupling, which is strong on Re, and can change which is lowest.", "r²SCAN+rVV10 can give a metal moments that are too large, or that the real one lacks, and can choose the wrong order."], "structure": {"cell": {"a": 7.369, "b": 10.506, "c": 7.586, "beta": 97}, "sites": [["Re", "4i", 0.0973, 0, 0.668], ["Br", "2a", 0, 0, 0], ["Cl", "4i", 0.226, 0, 0.4057], ["Cl", "4i", 0.3911, 0, 0.8036], ["Cl", "8j", 0.0899, 0.2151, 0.6951]], "relaxed_in": "r²SCAN+rVV10", "starting_structure": "a calculated one from the Alexandria database"}, "values": {"band_gap_eV": 0.0, "sizes_of_the_largest_moments_within_atomic_spheres_μB": {"Re": 0.99}}, "ground_state": {"method": "r²SCAN+rVV10", "program": "dft", "energy_above_hull_meV_per_atom": 112, "band_gap_eV": 0.0, "band_gap_with_spin_orbit_eV": 0.0, "magnetic_order": "antiferromagnetic"}, "notes_on_the_results": {"notes": ["The remaining notes are on the crystal's structure and ground state.", "The ground state's Fermi level lies about 0.4 eV below a gap of about 0.5 eV, with 1 hole between them for every 11 atoms."]}, "run_times": {"this_property": ["HSE06 single point with band energies (11 atoms, 63 k-points, bands at 9 k-points, spin-polarised): 1.8 min on 16 vCPUs (Intel Xeon).", "PBEsol+U single point, 4 runs (11 atoms, 8 k-points, spin-polarised): 8 to 14 s each on 4 vCPUs (Intel Xeon), summing to 45 s.", "PBEsol+U search for the lowest filling of the orbitals (11 atoms, 8 k-points, spin-polarised, light settings): 34 s on 4 vCPUs (Intel Xeon).", "HSE06 single point (11 atoms, 63 k-points, spin-polarised): 26 s on 16 vCPUs (AMD EPYC).", "Together these used 42 vCPU-minutes."]}}